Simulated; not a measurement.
{"formula": "Na2CaZrSi2O7F2", "space_group": "P2_1/c", "property": "orbital make-up of the electronic states", "method": {"name": "r²SCAN, with Löwdin's projections of the states", "program": "our DFT code", "known_error": "In our tests on 61 crystals, our DFT code and VASP agreed within 0.05 eV on a centre and 1 point on a share nine times in ten, but another choice of orbitals often changes a share by 10 to 60% of itself, and typically moves a centre by 0.1 eV, or by 0.3 for an early metal's d and 0.7 for a metal's p."}, "notes": ["Our DFT code projects the states on free atoms' orbitals, made orthogonal by Löwdin's method, and our own script averages over energy, so counts and shares are approximate.", "A shell's centre is the mean energy of the middle 80% of its filled states, over all its element's atoms, and its marks are the means around their 10% and 90% points. Its count includes its share of the bonds, so a formally empty shell has one too.", "What a shell has below the lowest energy that is counted, as in the 2s bands of N, O and F, is left out, so its count can be short.", "Energies are from the valence-band top, and states are counted down to −12 eV. A shell may have gaps between its marks, so its centre is a mean and needn't be a level. Weight in a distant band can pull a mark far out, and the centre too.", "The shares of the highest filled and the lowest empty state are means over any states that are degenerate with them. Those within 0.3 eV can differ, since a flatter band nearby can outweigh that state.", "The rest of the states lies in shells that aren't named, such as most elements' outer s, or in no orbital, as between the atoms. Most metals' empty p shells aren't projected on, so their neighbours' counts and shares take in part of that weight.", "The empty d shell of Ca is projected on for the shares, and not for the counts.", "The d shell of Ca is wide enough to take in part of the neighbours' states, so its weight in the filled states can be too high.", "The remaining notes are on the crystal's structure and ground state.", "The gap in r²SCAN is typically 20 to 30% too narrow, by our tests."], "structure": {"cell": {"a": 7.276, "b": 10.495, "c": 10.018, "beta": 89.93}, "sites": [["Na", "4e", 0.1139, 0.0743, 0.1182], ["Na", "4e", 0.3721, 0.5648, 0.3781], ["Ca", "4e", 0.1278, 0.7017, 0.1076], ["Zr", "4e", 0.3735, 0.197, 0.3892], ["Si", "4e", 0.097, 0.1193, 0.6697], ["Si", "4e", 0.3457, 0.6203, 0.8345], ["O", "4e", 0.1253, 0.6507, 0.8382], ["O", "4e", 0.1343, 0.5194, 0.226], ["O", "4e", 0.1625, 0.143, 0.5156], ["O", "4e", 0.1666, 0.2363, 0.7648], ["O", "4e", 0.381, 0.0245, 0.2861], ["O", "4e", 0.4126, 0.6464, 0.9859], ["O", "4e", 0.4221, 0.7285, 0.7333], ["F", "4e", 0.1331, 0.611, 0.5168], ["F", "4e", 0.3742, 0.1267, 0.9879]], "relaxed_in": "r²SCAN", "starting_structure": "a measured one from the Crystallography Open Database"}, "values": {"filled_shells": {"Zr 4d": {"electrons_per_atom": 1.7, "centre_eV": -3.38, "lower_mark_eV": -5.2, "upper_mark_eV": -1.3}, "Si 3p": {"electrons_per_atom": 0.9, "centre_eV": -3.74, "lower_mark_eV": -5.9, "upper_mark_eV": -1.6}, "O 2p": {"electrons_per_atom": 5.2, "centre_eV": -2.17, "lower_mark_eV": -5.0, "upper_mark_eV": -0.3}, "F 2p": {"electrons_per_atom": 5.7, "centre_eV": -2.37, "lower_mark_eV": -3.5, "upper_mark_eV": -1.5}}, "shares_within_0.3_eV_of_the_valence_band_top_percent": {"O 2p": 94, "F 2p": 2, "Ca 3d": 1, "Si 3p": 1, "Zr 4d": 1, "the rest": 2}, "shares_within_0.3_eV_of_the_conduction_band_bottom_percent": {"Zr 4d": 80, "O 2p": 9, "Si 3p": 3, "F 2p": 2, "Ca 3d": 1, "the rest": 5}, "shares_of_the_highest_filled_state_percent": {"O 2p": 94, "F 2p": 3, "Ca 3d": 1, "Zr 4d": 1, "the rest": 2}, "shares_of_the_lowest_empty_state_percent": {"Zr 4d": 77, "O 2p": 7, "Si 3p": 5, "Ca 3d": 3, "F 2p": 1, "the rest": 7}}, "ground_state": {"method": "r²SCAN", "program": "our DFT code", "energy_above_hull_meV_per_atom": 0, "magnetic_order": "none"}, "run_times": {"this_property": ["Our DFT code, r²SCAN single point with density of states, 2 runs (60 atoms, 36 k-points, 288-point k-mesh for the density of states): 4.0 to 4.1 min each on 16 vCPUs (AMD EPYC).", "Of these, the runs added for the analysis of the shells (methods run: r²SCAN) used 65 vCPU-minutes.", "Of these, the runs added for the analysis of the band edges (methods run: r²SCAN) used 65 vCPU-minutes.", "A calculation may also rest on runs that weren't added for it."]}}